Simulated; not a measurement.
{"formula": "C10H13NaO9", "space_group": "P-1", "property": "refractive index and optical absorption", "method": {"name": "r²SCAN+rVV10 by independent particles, moved to HSE06's gap, without excitons, local fields, phonons or spin–orbit coupling", "program": "dft", "known_error": "In our tests on 54 crystals with direct gaps over 1.2 eV, it missed the refractive index measured below the gap by 3% on average, while Abbe numbers were about a quarter too high, and absorption near the edge was often only half the measured."}, "notes": ["Local fields would lower the index and the absorption most for light polarised perpendicular to its chains.", "The onsets share the error of HSE06's gap. In our tests on 19 crystals other than halides to which it gave over 6 eV, HSE06 missed the measured gap, mostly an edge of absorption, by 0.65 eV on average, and was usually too narrow.", "The remaining notes are on the crystal's structure and ground state.", "The gap in r²SCAN+rVV10 is typically 20 to 30% too narrow, by our tests."], "caution": "The crystal's structure or ground state is in some doubt; see the notes after the results.", "values": {"refractive_index_at_long_wavelengths": 1.6, "electronic_permittivity": 2.55, "refractive_index_at_589_nm": 1.61, "refractive_index_at_589_nm_by_polarisation": {"at 50° from a": 1.49, "at 36° from b": 1.64, "at 31° from c": 1.7}, "birefringence_at_long_wavelengths": 0.198, "birefringence_at_589_nm": 0.209, "abbe_number": 58, "onset_of_direct_absorption_at_1_per_μm_eV": 6.85, "onset_above_band_gap_eV": 0.16, "onset_of_direct_absorption_at_10_per_μm_eV": 7.46, "direct_absorption_at_589_nm_per_μm": 0, "efficiency_of_an_ideal_solar_cell_0.5_μm_thick_by_direct_absorption_percent": 0.0}, "structure": {"cell": {"a": 5.141, "b": 9.754, "c": 13.147, "alpha": 112.18, "beta": 96.4, "gamma": 103.27}, "sites": [["Na", "2i", 0.1623, 0.3756, 0.4792], ["H", "2i", 0.0852, 0.2315, 0.891], ["H", "2i", 0.1315, 0.8566, 0.4708], ["H", "2i", 0.1261, 0.1885, 0.628], ["H", "2i", 0.0829, 0.3429, 0.1043], ["H", "2i", 0.1111, 0.6515, 0.327], ["H", "2i", 0.1716, 0.6796, 0.1432], ["H", "2i", 0.1744, 0.8286, 0.8], ["H", "2i", 0.2626, 0.9313, 0.0487], ["H", "2i", 0.2999, 0.572, 0.9011], ["H", "2i", 0.2896, 0.2088, 0.0697], ["H", "2i", 0.5219, 0.8453, 0.0856], ["H", "2i", 0.4467, 0.12, 0.399], ["H", "2i", 0.4964, 0.5647, 0.1345], ["C", "2i", 0.1282, 0.7761, 0.1308], ["C", "2i", 0.1621, 0.0595, 0.2526], ["C", "2i", 0.2832, 0.3264, 0.1119], ["C", "2i", 0.3348, 0.6541, 0.7326], ["C", "2i", 0.3035, 0.936, 0.2191], ["C", "2i", 0.3317, 0.8723, 0.0965], ["C", "2i", 0.3528, 0.5245, 0.3136], ["C", "2i", 0.4736, 0.061, 0.6965], ["C", "2i", 0.4779, 0.545, 0.8716], ["C", "2i", 0.468, 0.4178, 0.23], ["O", "2i", -0.0191, 0.0571, 0.1798], ["O", "2i", 0.0098, 0.2298, 0.5892], ["O", "2i", 0.2018, 0.6043, 0.6359], ["O", "2i", 0.1767, 0.5741, 0.2668], ["O", "2i", 0.2376, 0.1616, 0.3541], ["O", "2i", 0.3143, 0.7738, 0.8168], ["O", "2i", 0.3522, 0.1598, 0.7187], ["O", "2i", 0.4147, 0.9457, 0.5961], ["O", "2i", 0.4059, 0.5614, 0.4153]], "relaxed_in": "r²SCAN+rVV10", "starting_structure": "a measured one from the Crystallography Open Database"}, "ground_state": {"method": "r²SCAN+rVV10", "program": "dft", "energy_above_hull_meV_per_atom": 167, "magnetic_order": "none"}, "notes_on_the_results": {"notes": ["Every transition is moved up by 1.34 eV, which makes the least direct gap 6.71 eV, as in HSE06. That is also its band gap, to within 0.02 eV.", "The transition across r²SCAN+rVV10's least direct gap, at Γ, is forbidden or nearly so: its Kane energy 2|p|²/m is under 0.01 eV. The first transition at that point whose mean Kane energy is 1 eV or more lies 1.12 eV higher.", "Some polarisation reaches 1 per μm at 6.74 eV, and at 7.12 eV all of them do, a spread of 0.38 eV. The first polarisation lies perpendicular to the ab plane and the last at 47° from b, 74° apart. In between, the strongest absorption falls back to 1.3 per μm, at 7.04 eV.", "Up to 14 eV, the mean ε₂, smoothed, has a peak of 4.8 at 8.3 eV.", "The remaining notes are on the crystal's structure and ground state.", "The crystal's relaxation moved far from the starting structure.", "Its volume ends 7% smaller than in the measured structure from which it began. The calculation leaves out thermal and zero-point expansion."]}, "run_times": {"this_property": ["HSE06 single point with band energies (66 atoms, 12 k-points, bands at 7 k-points): 38 s on 32 vCPUs (AMD EPYC).", "r²SCAN+rVV10 single point with independent-particle optics, 2 runs (66 atoms, 36 k-points): 36 s (1 k-point for the optics, 103 empty bands) and 16 min (148 empty bands) on 16 vCPUs (AMD EPYC).", "Together these used 4.7 vCPU-hours."]}}